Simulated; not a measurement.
{"formula": "LiZn(CO3)(OH)", "space_group": "Pmn2_1", "property": "Bader charges", "method": {"name": "r²SCAN, with Bader's analysis of the density", "program": "our DFT code", "known_error": "In our tests on over 100 crystals, our DFT code's and VASP's mean charges of an element differed by 0.01 e in the median, and by about 0.3 e at most, in perchlorates, where our DFT code's match a calculation with all the electrons."}, "notes": ["Sites are numbered by element in the order of the structure's list, and are given only where an element's atoms differ by 0.05 e or more.", "A Bader charge is not an oxidation state: in a salt it's usually smaller, and in an alloy it also counts how the atoms share the space.", "Our own script averages the atoms' charges, and gives any maximum of the density on a bond between two like atoms of a non-metal or metalloid to those atoms.", "The remaining notes are on the crystal's structure and ground state.", "The gap in r²SCAN is typically 20 to 30% too narrow, by our tests."], "values": {"mean_charges_e": {"Li": 0.9, "Zn": 1.37, "H": 0.63, "C": 2.36, "O": -1.31}, "charges_of_unlike_sites_e": {"O1": -1.3, "O2": -1.31, "O3": -1.28, "O4": -1.37}, "mean_basin_volumes_Å3": {"Li": 3.1, "Zn": 10.6, "H": 1.8, "C": 3.2, "O": 16.1}}, "structure": {"cell": {"a": 3.305, "b": 5.292, "c": 9.531}, "sites": [["Li", "2a", 0, 0.1668, 0], ["Zn", "2a", 0, 0.4295, 0.338], ["H", "2a", 0, 0.6283, 0.029], ["C", "2a", 0, 0.9413, 0.2715], ["O", "2a", 0, 0.1485, 0.1996], ["O", "2a", 0, 0.5258, 0.9436], ["O", "2a", 0, 0.728, 0.2079], ["O", "2a", 0, 0.9549, 0.4061]], "relaxed_in": "r²SCAN", "starting_structure": "a calculated one from the Open Quantum Materials Database"}, "ground_state": {"method": "r²SCAN", "program": "our DFT code", "energy_above_hull_meV_per_atom": 0, "magnetic_order": "none"}, "run_times": {"this_property": ["Our DFT code, r²SCAN single point with Bader charges (16 atoms, 240 k-points): 27 s on 4 vCPUs (AMD EPYC)."]}}